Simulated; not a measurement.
{"material": "TaC on H-terminated diamond(110)", "family": "contacts to diamond", "design": {"semiconductor": "diamond", "face": "(110)", "contact": "TaC", "termination": "H"}, "name": "TaC on H-terminated diamond(110)", "semiconductor": "diamond", "semiconductor_face": "(110)", "contact": "TaC", "contact_structure": "rock salt", "contact_space_group": "Fm-3m", "spin": "none, so any magnetic order is left out", "terminating_element": "H", "segregated_element": null, "method": "Periodic cells of alternating semiconductor and contact, each with two interfaces and its own orientation of the contact, which takes the strain. The learned potential PET-MAD chose each cell's endings and arrangement. Our DFT code then relaxed all but the semiconductor's middle in r²SCAN (PAW, 480 eV). A barrier joins r²SCAN's Fermi level to the bulk's HSE06 band edges through the electrostatic potential in that middle, with spin–orbit coupling in the valence edge. It and the interface energy are means of the cell's two interfaces. The interface energy is against the bulk semiconductor and the strained contact, whose strain energy is the learned potential's, at the chemical potentials given, which are in the middle of any range that is left free, and against the pure element for any added atoms. That with no reservoir has each cell at the potentials that favour it least, of those that the two crystals allow. A relaxation has settled once its forces are under 0.12 eV/Å and the next step promises under 0.03 eV, or once they are under 0.35 eV/Å and two steps have gained under 0.03 eV.", "check_against_measurements": {"summary": "This method failed its comparison with measurements on such contacts. Against published hole barriers of 38 contacts on bare or terminated diamond, it was 0.62 eV off (root mean square), and 0.31 eV too high on average. The difference between two contacts or terminations was 0.66 eV off, which ties with the 0.67 eV of predicting none. Compounds and interface energies are unchecked. That comparison came before terminated faces were made to keep their order, and a rerun of most of those cases was no better. The calculated gap is 5.30 eV, against a measured 5.47 (as quoted by Baumann and Nemanich, Journal of Applied Physics 83, 2072, 1998). So these values are this method's, and aren't known to be a real contact's.", "properties": {}}, "notes": ["with one cell, the barrier is that of the arrangement found, and another search could give a different one", "every interface is clean and at 0 K; the search lets the outer 3 to 4 Å of each crystal mix, which for a reactive metal can take up most or all of the contact, as that may be only 11 Å thick", "the search is short and can miss the lowest arrangement, and the barriers have no image lowering or band bending", "the k-mesh is shifted to leave out the zone's centre, so states at a band's very edge aren't sampled; a negative barrier means that the Fermi level lies in the band, and its size is rough", "VASP supplied the band edges' small steps from the k-mesh to the true extrema, and the spin–orbit shift", "each face has one terminating atom for each of its outer atoms, and the search favoured arrangements that keep that layer on it under the contact"], "caution": "Some of these results are doubtful; see the notes after them.", "electron_barrier_eV": 4.88, "hole_barrier_eV": 0.41, "hse06_band_gap_eV": 5.3, "interface_energy_J_per_m2": 1.59, "interface_energy_with_no_reservoir_J_per_m2": 1.59, "values_are": "means over the cells", "cells_without_a_result": 0, "barrier_standard_error_eV": 0.14, "barrier_standard_error_is": "from the 0.14 eV by which such a contact's cells usually scatter", "chemical_potentials_against_the_elements_eV": {"C": 0.0, "Ta": -1.49}, "cells": [{"contact_face": "(110)", "contact_strains_percent": [-2.3, -2.3], "area_angstrom2": 26.9, "formula": "C110H12Ta14", "electron_barrier_eV": 4.88, "hole_barrier_eV": 0.41, "interface_energy_J_per_m2": 1.59, "k_mesh": [6, 4, 1], "largest_force_eV_per_angstrom": 0.264, "relaxation_settled": true, "thickest_mixed_layer_angstrom": 0.0, "contact_atoms": 28, "contact_atoms_over_3.6_angstrom_from_the_semiconductors": 28, "structure_from_the_learned_potential": {"lattice_angstrom": [[2.518, 3.561, 0.0], [-5.035, 3.561, 0.0], [-1.316, 0.931, 36.961]], "species": ["Ta", "C", "C", "Ta", "Ta", "Ta", "C", "C", "Ta", "C", "H", "H", "H", "H", "H", "H", "C", "C", "C", "C", "C", "C", "C", "C", "C", "C", "C", "C", "C", "C", "C", "C", "C", "C", "C", "C", "C", "C", "C", "C", "C", "C", "C", "C", "C", "C", "C", "C", "C", "C", "C", "C", "C", "C", "C", "C", "C", "C", "C", "C", "C", "C", "C", "C", "C", "C", "C", "C", "C", "C", "C", "C", "C", "C", "C", "C", "C", "C", "C", "C", "C", "C", "C", "C", "C", "C", "C", "C", "C", "C", "C", "C", "C", "C", "C", "C", "C", "C", "C", "C", "C", "C", "C", "C", "C", "C", "C", "C", "C", "C", "C", "C", "H", "H", "H", "H", "H", "H", "C", "Ta", "C", "C", "Ta", "Ta", "Ta", "C", "C", "Ta", "C", "C", "Ta", "Ta", "C", "C", "Ta", "Ta"], "cartesian_positions_angstrom": [[-1.656, 2.014, -16.16], [-2.912, 5.576, -16.063], [-0.398, 3.795, -16.026], [-4.174, 3.797, -15.948], [-1.61, 4.65, -14.545], [0.814, 2.937, -14.536], [-0.384, 1.113, -14.394], [-2.932, 2.913, -14.395], [-1.659, 2.014, -13.107], [-0.401, 3.791, -12.867], [-2.515, 6.807, -10.324], [-3.764, 4.771, -10.327], [-1.239, 4.772, -10.329], [-2.51, 3.252, -10.328], [0.007, 3.24, -10.327], [-1.256, 1.195, -10.318], [-1.25, 5.362, -9.41], [-2.509, 6.215, -9.406], [1.268, 1.801, -9.407], [-1.253, 1.802, -9.402], [-2.511, 2.654, -9.41], [0.007, 2.654, -9.407], [-2.511, 3.564, -8.179], [-3.769, 4.446, -8.178], [-1.252, 0.888, -8.174], [-1.252, 4.45, -8.181], [-5.029, 3.567, -8.175], [0.007, 3.565, -8.179], [-2.514, 2.673, -6.92], [-3.774, 5.341, -6.923], [0.003, 2.672, -6.921], [-2.515, 6.232, -6.919], [-1.257, 1.782, -6.917], [-1.254, 5.342, -6.921], [-3.772, 4.451, -5.665], [1.263, 4.45, -5.662], [0.001, 3.56, -5.662], [-5.03, 3.562, -5.662], [-2.511, 3.562, -5.663], [-1.255, 4.455, -5.662], [-3.775, 5.342, -4.405], [-2.518, 2.67, -4.405], [-1.258, 1.781, -4.404], [0.0, 2.67, -4.404], [-2.516, 6.231, -4.407], [-1.258, 5.342, -4.404], [-2.518, 3.561, -3.147], [-1.259, 4.451, -3.147], [-2.518, 7.121, -3.147], [-3.777, 4.451, -3.147], [0.0, 3.561, -3.147], [-1.259, 0.89, -3.147], [-1.259, 5.341, -1.888], [-2.518, 2.67, -1.888], [-3.777, 5.341, -1.888], [-2.518, 6.231, -1.888], [-1.259, 1.78, -1.888], [0.0, 2.67, -1.888], [-2.518, 3.561, -0.629], [-1.259, 4.451, -0.629], [-2.518, 7.121, -0.629], [-3.777, 4.451, -0.629], [0.0, 3.561, -0.629], [1.259, 4.451, -0.629], [-1.259, 5.341, 0.629], [-2.518, 2.67, 0.629], [-3.777, 5.341, 0.629], [-2.518, 6.231, 0.629], [-1.259, 1.78, 0.629], [0.0, 2.67, 0.629], [-2.518, 3.561, 1.888], [-1.259, 4.451, 1.888], [-2.518, 7.121, 1.888], [-3.777, 4.451, 1.888], [0.0, 3.561, 1.888], [1.259, 4.451, 1.888], [-1.259, 5.341, 3.147], [-2.518, 2.67, 3.147], [-3.777, 5.341, 3.147], [-2.518, 6.231, 3.147], [-1.259, 1.78, 3.147], [0.0, 2.67, 3.147], [-0.001, 3.562, 4.405], [-1.26, 4.452, 4.406], [-0.001, 0.001, 4.404], [-3.777, 4.452, 4.408], [1.258, 4.452, 4.406], [-2.518, 3.562, 4.403], [-2.521, 2.672, 5.663], [-0.003, 2.676, 5.665], [-2.518, 6.234, 5.663], [-1.263, 5.341, 5.663], [-1.259, 1.783, 5.663], [1.256, 1.786, 5.664], [-0.002, 3.568, 6.921], [-2.522, 3.567, 6.919], [-3.78, 4.458, 6.924], [2.518, 3.564, 6.918], [1.259, 4.456, 6.922], [-1.262, 4.457, 6.924], [0.0, 2.673, 8.178], [-1.262, 1.793, 8.176], [-2.521, 2.676, 8.177], [-2.524, 6.236, 8.18], [-3.779, 5.347, 8.183], [-1.264, 5.354, 8.181], [-0.002, 3.594, 9.403], [1.257, 4.448, 9.409], [-0.004, 0.029, 9.406], [-1.267, 4.434, 9.402], [-2.522, 3.582, 9.41], [-3.777, 4.434, 9.41], [-0.004, 2.989, 10.32], [-1.27, 5.031, 10.321], [-1.272, 1.481, 10.326], [-2.519, 6.55, 10.32], [-2.514, 2.983, 10.324], [-3.779, 5.031, 10.325], [-1.703, 2.048, 12.888], [-0.444, 3.833, 13.127], [-1.72, 4.732, 14.413], [0.824, 2.934, 14.42], [-0.5, 1.2, 14.569], [-2.916, 2.909, 14.562], [-2.962, 5.613, 15.967], [-1.709, 2.052, 16.054], [-4.227, 3.837, 16.084], [-0.452, 3.834, 16.179], [-1.724, 4.735, 17.689], [0.822, 2.933, 17.698], [-0.456, 1.169, 17.709], [-2.963, 2.942, 17.672], [-4.243, 3.845, 19.285], [-1.697, 2.044, 19.296], [-0.458, 3.838, 19.315], [-2.961, 5.61, 19.276]]}, "structure_relaxed_in_r2scan": {"lattice_angstrom": [[2.518, 3.561, 0.0], [-5.035, 3.561, 0.0], [-1.307, 0.928, 36.925]], "species": ["Ta", "C", "C", "Ta", "Ta", "Ta", "C", "C", "Ta", "C", "H", "H", "H", "H", "H", "H", "C", "C", "C", "C", "C", "C", "C", "C", "C", "C", "C", "C", "C", "C", "C", "C", "C", "C", "C", "C", "C", "C", "C", "C", "C", "C", "C", "C", "C", "C", "C", "C", "C", "C", "C", "C", "C", "C", "C", "C", "C", "C", "C", "C", "C", "C", "C", "C", "C", "C", "C", "C", "C", "C", "C", "C", "C", "C", "C", "C", "C", "C", "C", "C", "C", "C", "C", "C", "C", "C", "C", "C", "C", "C", "C", "C", "C", "C", "C", "C", "C", "C", "C", "C", "C", "C", "C", "C", "C", "C", "C", "C", "C", "C", "C", "C", "H", "H", "H", "H", "H", "H", "C", "Ta", "C", "C", "Ta", "Ta", "Ta", "C", "C", "Ta", "C", "C", "Ta", "Ta", "C", "C", "Ta", "Ta"], "cartesian_positions_angstrom": [[-1.654, 2.009, -16.122], [-2.912, 5.566, -16.039], [-0.416, 3.803, -16.005], [-4.181, 3.793, -15.914], [-1.623, 4.657, -14.486], [0.821, 2.928, -14.491], [-0.383, 1.108, -14.366], [-2.927, 2.908, -14.37], [-1.653, 2.006, -13.081], [-0.4, 3.791, -12.844], [-2.513, 6.802, -10.34], [-3.781, 4.772, -10.339], [-1.258, 4.761, -10.335], [-2.52, 3.257, -10.339], [-0.002, 3.245, -10.331], [-1.261, 1.197, -10.34], [-1.258, 5.355, -9.419], [-2.515, 6.212, -9.421], [1.258, 1.8, -9.419], [-1.26, 1.803, -9.419], [-2.521, 2.655, -9.422], [0.0, 2.653, -9.415], [-2.516, 3.564, -8.188], [-3.774, 4.45, -8.187], [-1.259, 0.883, -8.192], [-1.259, 4.449, -8.183], [-5.032, 3.564, -8.191], [-0.002, 3.563, -8.184], [-2.518, 2.671, -6.925], [-3.775, 5.343, -6.924], [-0.002, 2.67, -6.922], [-2.516, 6.234, -6.926], [-1.26, 1.778, -6.927], [-1.259, 5.342, -6.922], [-3.774, 4.452, -5.665], [1.261, 4.45, -5.667], [-0.0, 3.563, -5.666], [-5.032, 3.561, -5.666], [-2.517, 3.56, -5.665], [-1.26, 4.452, -5.664], [-3.777, 5.341, -4.407], [-2.518, 2.67, -4.406], [-1.259, 1.78, -4.408], [-0.0, 2.671, -4.408], [-2.517, 6.231, -4.406], [-1.258, 5.341, -4.405], [-2.518, 3.561, -3.147], [-1.259, 4.451, -3.147], [-2.518, 7.121, -3.147], [-3.777, 4.451, -3.147], [0.0, 3.561, -3.147], [-1.259, 0.89, -3.147], [-1.259, 5.341, -1.888], [-2.518, 2.67, -1.888], [-3.777, 5.341, -1.888], [-2.518, 6.231, -1.888], [-1.259, 1.78, -1.888], [0.0, 2.67, -1.888], [-2.518, 3.561, -0.629], [-1.259, 4.451, -0.629], [-2.518, 7.121, -0.629], [-3.777, 4.451, -0.629], [0.0, 3.561, -0.629], [1.259, 4.451, -0.629], [-1.259, 5.341, 0.629], [-2.518, 2.67, 0.629], [-3.777, 5.341, 0.629], [-2.518, 6.231, 0.629], [-1.259, 1.78, 0.629], [0.0, 2.67, 0.629], [-2.518, 3.561, 1.888], [-1.259, 4.451, 1.888], [-2.518, 7.121, 1.888], [-3.777, 4.451, 1.888], [0.0, 3.561, 1.888], [1.259, 4.451, 1.888], [-1.259, 5.341, 3.147], [-2.518, 2.67, 3.147], [-3.777, 5.341, 3.147], [-2.518, 6.231, 3.147], [-1.259, 1.78, 3.147], [0.0, 2.67, 3.147], [0.001, 3.562, 4.406], [-1.259, 4.449, 4.406], [0.0, 0.001, 4.405], [-3.777, 4.45, 4.406], [1.259, 4.451, 4.407], [-2.518, 3.561, 4.406], [-2.516, 2.67, 5.663], [0.001, 2.672, 5.664], [-2.518, 6.232, 5.662], [-1.259, 5.343, 5.665], [-1.257, 1.781, 5.665], [1.26, 1.782, 5.664], [0.003, 3.562, 6.923], [-2.517, 3.561, 6.921], [-3.777, 4.452, 6.922], [2.52, 3.559, 6.922], [1.262, 4.452, 6.922], [-1.258, 4.451, 6.923], [0.0, 2.666, 8.186], [-1.259, 1.782, 8.185], [-2.517, 2.668, 8.183], [-2.516, 6.227, 8.185], [-3.774, 5.343, 8.186], [-1.257, 5.343, 8.188], [0.004, 3.582, 9.418], [1.263, 4.437, 9.418], [0.001, 0.018, 9.417], [-1.258, 4.43, 9.419], [-2.517, 3.578, 9.416], [-3.775, 4.432, 9.416], [-0.001, 2.981, 10.341], [-1.261, 5.031, 10.336], [-1.252, 1.472, 10.332], [-2.521, 6.546, 10.334], [-2.514, 2.983, 10.33], [-3.771, 5.021, 10.336], [-1.716, 2.053, 12.889], [-0.462, 3.837, 13.128], [-1.732, 4.736, 14.414], [0.812, 2.936, 14.418], [-0.49, 1.186, 14.532], [-2.938, 2.918, 14.535], [-2.972, 5.611, 15.963], [-1.698, 2.042, 16.048], [-4.24, 3.838, 16.088], [-0.458, 3.836, 16.171], [-1.733, 4.735, 17.682], [0.818, 2.933, 17.702], [-0.462, 1.168, 17.705], [-2.955, 2.928, 17.646], [-4.24, 3.839, 19.271], [-1.69, 2.038, 19.292], [-0.466, 3.844, 19.324], [-2.963, 5.607, 19.27]]}}], "notes_on_the_results": {"notes": ["at hole barriers under 0.59 eV the Fermi level is inside r²SCAN's own valence band, whose holes may hold the barrier up"]}, "run_times": ["structure search with the learned potential PET-MAD (136 atoms): 888 s on 16 vCPUs (AMD EPYC).", "r²SCAN relaxation in our DFT code (136 atoms): 93 s on 16 vCPUs (AMD EPYC).", "r²SCAN single point in our DFT code (136 atoms): 262 s on 16 vCPUs (Intel Xeon)."]}